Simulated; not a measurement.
{"material": "amorphous P₀.₈Al₀.₂O₂.₃ on GaN", "family": "amorphous insulators on GaN and silicon carbide", "design": {"channel": "GaN", "host": "P", "guest": "Al", "share": 0.2, "nitrogen": 0}, "what": "one periodic stack of amorphous P₀.₈Al₀.₂O₂.₃ and GaN(0001), with two interfaces", "formula": "Al7Ga120H18N120O92P29", "method": "Quenched from the melt with the learned potential PET-MAD, and partly relaxed in r²SCAN with the channel's inner planes held. The barriers use this stack's line-up, HSE06 edges for the channel, and dielectric-dependent PBE0 edges for the vibrating glass. The channel is two mirrored halves, whose backs are capped with hydrogen and face each other across a gap.", "check_against_measurements": {"summary": "Barriers for holes were compared with 18 photoemission values from three groups, mostly of simple oxides on GaN. A change of insulator within one group's values was 0.63 eV off, against 1.03 eV for predicting no change, but among the metal oxides alone it was hardly better than predicting no change. Barriers for electrons failed the same check (1.6 eV off, no better than no change), and oxynitrides, the interface's own dipole and the other properties are unchecked.", "properties": {"barrier for holes": {"bar": "missed, with an error in a change of 0.63 eV, where 0.5 was allowed and predicting no change gives 1.03", "least_change_taken_as_resolved": "0.65 eV"}}, "failed": {"barrier for electrons": "an error in a change of 1.63 eV, against a bar of 0.50 and 1.60 for predicting no change"}}, "known_limit": "Against 12 measured cases on GaN and SiC, ten of this method's conduction edges were within about 0.8 eV, as often high as low. MgO's was about 3 eV too low, and that of an oxide of Al and Ti 1.5 eV too high. So a change in the barrier for electrons between insulators was no better than predicting none.", "caveats": ["By our own rule, a cell is partly crystallised if its cations' strongest Bragg peak is over half a perfect crystal's. Glassy ones have 0.15 to 0.4 of it, and some lie between.", "The hybrid's gaps of these glasses can miss those of real films by about 2 eV either way. Silica's is 9.9 eV against a measured 8.9 (Afanas'ev and Stesmans, 2000), and MgO's barriers on GaN are 2.3 eV for holes and 0.1 for electrons, against a measured 1.2 and 2.8 (Supardan and colleagues, 2019)."], "quench_ps": 13.8, "partly_crystallised": false, "strongest_bragg_peak_of_the_cations": 0.206, "barriers_ev": {"electrons": 5.303, "holes": 0.997}, "r2scan_gap_at_one_k_point_ev": 0.652, "largest_force_left_ev_angstrom": 0.139, "structure_from_learned_potential": {"lattice_angstrom": [[9.567, 5.524, 0.0], [-9.567, 5.524, 0.0], [0.0, 0.0, 47.773]], "sites_fractional": [["Ga", 0.0043, 0.5028, 0.5857], ["Ga", 0.1714, 0.8412, 0.5849], ["Ga", 0.0054, 0.0073, 0.5851], ["Ga", 0.1677, 0.3347, 0.5865], ["Ga", 0.331, 0.6703, 0.5895], ["Ga", 0.334, 0.1714, 0.5855], ["Ga", 0.4995, 0.5114, 0.5882], ["Ga", 0.6737, 0.8347, 0.5892], ["Ga", 0.5067, 0.0174, 0.5888], ["Ga", 0.6748, 0.343, 0.5837], ["Ga", 0.8468, 0.6758, 0.5883], ["Ga", 0.8361, 0.169, 0.5875], ["N", 0.1693, 0.6726, 0.5731], ["N", 0.3402, 0.0073, 0.5735], ["N", 0.1701, 0.1725, 0.5713], ["N", 0.3316, 0.5054, 0.5741], ["N", 0.504, 0.8414, 0.5783], ["N", 0.5033, 0.3431, 0.5752], ["N", 0.6742, 0.6686, 0.5748], ["N", 0.8337, 0.0011, 0.5742], ["N", 0.6723, 0.1722, 0.5731], ["N", 0.8418, 0.5098, 0.5731], ["N", 0.004, 0.8406, 0.5727], ["N", 0.0005, 0.3328, 0.5736], ["Ga", 0.1673, 0.6672, 0.5326], ["Ga", 0.3346, 0.001, 0.5326], ["Ga", 0.1668, 0.1674, 0.5317], ["Ga", 0.3327, 0.5006, 0.5332], ["Ga", 0.5005, 0.8343, 0.5345], ["Ga", 0.4999, 0.3351, 0.5331], ["Ga", 0.6681, 0.6667, 0.5336], ["Ga", 0.833, 0.9998, 0.5331], ["Ga", 0.6674, 0.1663, 0.5325], ["Ga", 0.8354, 0.5024, 0.5324], ["Ga", 0.9999, 0.8338, 0.5324], ["Ga", 0.9998, 0.3325, 0.5328], ["N", 0.0, 0.5, 0.5195], ["N", 0.1667, 0.8333, 0.5195], ["N", 0.0, 0.0, 0.5195], ["N", 0.1667, 0.3333, 0.5195], ["N", 0.3333, 0.6667, 0.5195], ["N", 0.3333, 0.1667, 0.5195], ["N", 0.5, 0.5, 0.5195], ["N", 0.6667, 0.8333, 0.5195], ["N", 0.5, 0.0, 0.5195], ["N", 0.6667, 0.3333, 0.5195], ["N", 0.8333, 0.6667, 0.5195], ["N", 0.8333, 0.1667, 0.5195], ["Ga", 0.0, 0.5, 0.4786], ["Ga", 0.1667, 0.8333, 0.4786], ["Ga", 0.0, 0.0, 0.4786], ["Ga", 0.1667, 0.3333, 0.4786], ["Ga", 0.3333, 0.6667, 0.4786], ["Ga", 0.3333, 0.1667, 0.4786], ["Ga", 0.5, 0.5, 0.4786], ["Ga", 0.6667, 0.8333, 0.4786], ["Ga", 0.5, 0.0, 0.4786], ["Ga", 0.6667, 0.3333, 0.4786], ["Ga", 0.8333, 0.6667, 0.4786], ["Ga", 0.8333, 0.1667, 0.4786], ["N", 0.1667, 0.6667, 0.4652], ["N", 0.3333, 1.0, 0.4652], ["N", 0.1667, 0.1667, 0.4652], ["N", 0.3333, 0.5, 0.4652], ["N", 0.5, 0.8333, 0.4652], ["N", 0.5, 0.3333, 0.4652], ["N", 0.6667, 0.6667, 0.4652], ["N", 0.8333, 1.0, 0.4652], ["N", 0.6667, 0.1667, 0.4652], ["N", 0.8333, 0.5, 0.4652], ["N", 0.0, 0.8333, 0.4652], ["N", 1.0, 0.3333, 0.4652], ["Ga", 0.1667, 0.6667, 0.4242], ["Ga", 0.3333, 1.0, 0.4242], ["Ga", 0.1667, 0.1667, 0.4242], ["Ga", 0.3333, 0.5, 0.4242], ["Ga", 0.5, 0.8333, 0.4242], ["Ga", 0.5, 0.3333, 0.4242], ["Ga", 0.6667, 0.6667, 0.4242], ["Ga", 0.8333, 1.0, 0.4242], ["Ga", 0.6667, 0.1667, 0.4242], ["Ga", 0.8333, 0.5, 0.4242], ["Ga", 0.0, 0.8333, 0.4242], ["Ga", 1.0, 0.3333, 0.4242], ["N", 0.0, 0.5, 0.4108], ["N", 0.1667, 0.8333, 0.4108], ["N", 0.0, 0.0, 0.4108], ["N", 0.1667, 0.3333, 0.4108], ["N", 0.3333, 0.6667, 0.4108], ["N", 0.3333, 0.1667, 0.4108], ["N", 0.5, 0.5, 0.4108], ["N", 0.6667, 0.8333, 0.4108], ["N", 0.5, 0.0, 0.4108], ["N", 0.6667, 0.3333, 0.4108], ["N", 0.8333, 0.6667, 0.4108], ["N", 0.8333, 0.1667, 0.4108], ["Ga", 0.0, 0.5, 0.3699], ["Ga", 0.1667, 0.8333, 0.3699], ["Ga", 0.0, 0.0, 0.3699], ["Ga", 0.1667, 0.3333, 0.3699], ["Ga", 0.3333, 0.6667, 0.3699], ["Ga", 0.3333, 0.1667, 0.3699], ["Ga", 0.5, 0.5, 0.3699], ["Ga", 0.6667, 0.8333, 0.3699], ["Ga", 0.5, 0.0, 0.3699], ["Ga", 0.6667, 0.3333, 0.3699], ["Ga", 0.8333, 0.6667, 0.3699], ["Ga", 0.8333, 0.1667, 0.3699], ["N", 0.1667, 0.6667, 0.3565], ["N", 0.3333, 1.0, 0.3565], ["N", 0.1667, 0.1667, 0.3565], ["N", 0.3333, 0.5, 0.3565], ["N", 0.5, 0.8333, 0.3565], ["N", 0.5, 0.3333, 0.3565], ["N", 0.6667, 0.6667, 0.3565], ["N", 0.8333, 1.0, 0.3565], ["N", 0.6667, 0.1667, 0.3565], ["N", 0.8333, 0.5, 0.3565], ["N", 0.0, 0.8333, 0.3565], ["N", 1.0, 0.3333, 0.3565], ["H", 0.3333, 1.0, 0.3351], ["H", 0.1667, 0.1667, 0.3351], ["H", 0.3333, 0.5, 0.3351], ["H", 0.5, 0.8333, 0.3351], ["H", 0.6667, 0.6667, 0.3351], ["H", 0.6667, 0.1667, 0.3351], ["H", 0.8333, 0.5, 0.3351], ["H", 0.0, 0.8333, 0.3351], ["H", 1.0, 0.3333, 0.3351], ["Ga", 0.0019, 0.4983, 0.0037], ["Ga", 0.1686, 0.8318, 0.001], ["Ga", 0.997, 0.9999, 0.9988], ["Ga", 0.1702, 0.3328, 0.0011], ["Ga", 0.3351, 0.663, 0.0003], ["Ga", 0.3327, 0.1568, 0.9975], ["Ga", 0.4998, 0.4974, 0.0014], ["Ga", 0.6698, 0.8362, 0.9993], ["Ga", 0.4972, 0.9961, 0.9997], ["Ga", 0.6687, 0.3323, 0.0017], ["Ga", 0.8352, 0.6642, 0.0013], ["Ga", 0.8337, 0.165, 0.0014], ["N", 0.17, 0.6656, 0.0138], ["N", 0.3339, 0.9977, 0.0147], ["N", 0.1684, 0.1629, 0.0116], ["N", 0.3347, 0.4985, 0.0153], ["N", 0.5012, 0.8312, 0.0126], ["N", 0.4976, 0.3275, 0.0121], ["N", 0.6683, 0.6671, 0.0123], ["N", 0.8339, 0.9987, 0.0147], ["N", 0.665, 0.1633, 0.0131], ["N", 0.8336, 0.4986, 0.0158], ["N", 0.0006, 0.8342, 0.0123], ["N", 0.002, 0.3303, 0.0139], ["Ga", 0.1681, 0.6673, 0.0547], ["Ga", 0.3339, 0.0004, 0.0546], ["Ga", 0.1673, 0.1656, 0.0535], ["Ga", 0.3334, 0.5001, 0.0551], ["Ga", 0.5004, 0.8332, 0.0539], ["Ga", 0.4988, 0.3317, 0.0539], ["Ga", 0.6669, 0.6673, 0.0541], ["Ga", 0.8336, 0.9995, 0.0547], ["Ga", 0.6661, 0.1657, 0.0543], ["Ga", 0.833, 0.4999, 0.0556], ["Ga", 0.0004, 0.8342, 0.054], ["Ga", 0.0004, 0.3324, 0.0549], ["N", 0.0, 0.5, 0.0678], ["N", 0.1667, 0.8333, 0.0678], ["N", 0.0, 0.0, 0.0678], ["N", 0.1667, 0.3333, 0.0678], ["N", 0.3333, 0.6667, 0.0678], ["N", 0.3333, 0.1667, 0.0678], ["N", 0.5, 0.5, 0.0678], ["N", 0.6667, 0.8333, 0.0678], ["N", 0.5, 0.0, 0.0678], ["N", 0.6667, 0.3333, 0.0678], ["N", 0.8333, 0.6667, 0.0678], ["N", 0.8333, 0.1667, 0.0678], ["Ga", 0.0, 0.5, 0.1087], ["Ga", 0.1667, 0.8333, 0.1087], ["Ga", 0.0, 0.0, 0.1087], ["Ga", 0.1667, 0.3333, 0.1087], ["Ga", 0.3333, 0.6667, 0.1087], ["Ga", 0.3333, 0.1667, 0.1087], ["Ga", 0.5, 0.5, 0.1087], ["Ga", 0.6667, 0.8333, 0.1087], ["Ga", 0.5, 0.0, 0.1087], ["Ga", 0.6667, 0.3333, 0.1087], ["Ga", 0.8333, 0.6667, 0.1087], ["Ga", 0.8333, 0.1667, 0.1087], ["N", 0.1667, 0.6667, 0.1221], ["N", 0.3333, 1.0, 0.1221], ["N", 0.1667, 0.1667, 0.1221], ["N", 0.3333, 0.5, 0.1221], ["N", 0.5, 0.8333, 0.1221], ["N", 0.5, 0.3333, 0.1221], ["N", 0.6667, 0.6667, 0.1221], ["N", 0.8333, 1.0, 0.1221], ["N", 0.6667, 0.1667, 0.1221], ["N", 0.8333, 0.5, 0.1221], ["N", 0.0, 0.8333, 0.1221], ["N", 1.0, 0.3333, 0.1221], ["Ga", 0.1667, 0.6667, 0.1631], ["Ga", 0.3333, 1.0, 0.1631], ["Ga", 0.1667, 0.1667, 0.1631], ["Ga", 0.3333, 0.5, 0.1631], ["Ga", 0.5, 0.8333, 0.1631], ["Ga", 0.5, 0.3333, 0.1631], ["Ga", 0.6667, 0.6667, 0.1631], ["Ga", 0.8333, 1.0, 0.1631], ["Ga", 0.6667, 0.1667, 0.1631], ["Ga", 0.8333, 0.5, 0.1631], ["Ga", 0.0, 0.8333, 0.1631], ["Ga", 1.0, 0.3333, 0.1631], ["N", 0.0, 0.5, 0.1765], ["N", 0.1667, 0.8333, 0.1765], ["N", 0.0, 0.0, 0.1765], ["N", 0.1667, 0.3333, 0.1765], ["N", 0.3333, 0.6667, 0.1765], ["N", 0.3333, 0.1667, 0.1765], ["N", 0.5, 0.5, 0.1765], ["N", 0.6667, 0.8333, 0.1765], ["N", 0.5, 0.0, 0.1765], ["N", 0.6667, 0.3333, 0.1765], ["N", 0.8333, 0.6667, 0.1765], ["N", 0.8333, 0.1667, 0.1765], ["Ga", 0.0, 0.5, 0.2175], ["Ga", 0.1667, 0.8333, 0.2175], ["Ga", 0.0, 0.0, 0.2175], ["Ga", 0.1667, 0.3333, 0.2175], ["Ga", 0.3333, 0.6667, 0.2175], ["Ga", 0.3333, 0.1667, 0.2175], ["Ga", 0.5, 0.5, 0.2175], ["Ga", 0.6667, 0.8333, 0.2175], ["Ga", 0.5, 0.0, 0.2175], ["Ga", 0.6667, 0.3333, 0.2175], ["Ga", 0.8333, 0.6667, 0.2175], ["Ga", 0.8333, 0.1667, 0.2175], ["N", 0.1667, 0.6667, 0.2309], ["N", 0.3333, 1.0, 0.2309], ["N", 0.1667, 0.1667, 0.2309], ["N", 0.3333, 0.5, 0.2309], ["N", 0.5, 0.8333, 0.2309], ["N", 0.5, 0.3333, 0.2309], ["N", 0.6667, 0.6667, 0.2309], ["N", 0.8333, 1.0, 0.2309], ["N", 0.6667, 0.1667, 0.2309], ["N", 0.8333, 0.5, 0.2309], ["N", 0.0, 0.8333, 0.2309], ["N", 1.0, 0.3333, 0.2309], ["H", 0.3333, 1.0, 0.2522], ["H", 0.1667, 0.1667, 0.2522], ["H", 0.3333, 0.5, 0.2522], ["H", 0.5, 0.8333, 0.2522], ["H", 0.6667, 0.6667, 0.2522], ["H", 0.6667, 0.1667, 0.2522], ["H", 0.8333, 0.5, 0.2522], ["H", 0.0, 0.8333, 0.2522], ["H", 1.0, 0.3333, 0.2522], ["P", 0.5898, 0.6789, 0.6444], ["O", 0.824, 0.7392, 0.753], ["P", 0.6181, 0.2404, 0.6409], ["O", 0.3417, 0.6282, 0.9619], ["O", 0.8246, 0.0278, 0.9187], ["O", 0.035, 0.0389, 0.623], ["O", 0.809, 0.131, 0.6255], ["O", 0.1408, 0.1723, 0.7592], ["O", 0.0345, 0.2066, 0.7154], ["P", 0.7823, 0.3506, 0.8682], ["O", 0.2816, 0.6721, 0.6268], ["O", 0.7494, 0.8478, 0.8157], ["O", 0.8626, 0.5377, 0.7961], ["Al", 0.2299, 0.8402, 0.8874], ["O", 0.1038, 0.021, 0.7172], ["O", 0.3192, 0.9438, 0.9182], ["P", 0.3404, 0.9593, 0.8315], ["O", 0.0917, 0.6725, 0.6569], ["P", 0.8301, 0.0145, 0.9505], ["O", 0.1954, 0.8427, 0.963], ["O", 0.3123, 0.6066, 0.8312], ["P", 0.1465, 0.577, 0.6431], ["O", 0.3719, 0.3266, 0.7351], ["O", 0.0921, 0.7171, 0.7723], ["O", 0.8447, 0.6301, 0.9629], ["O", 0.7459, 0.0124, 0.6723], ["O", 0.7185, 0.5442, 0.8346], ["O", 0.206, 0.3641, 0.9629], ["O", 0.9899, 0.4467, 0.7679], ["P", 0.9446, 0.5906, 0.8988], ["O", 0.7098, 0.3647, 0.9634], ["O", 0.8101, 0.0036, 0.8591], ["O", 0.6762, 0.8459, 0.767], ["O", 0.0808, 0.5701, 0.8147], ["P", 0.8114, 0.15, 0.6574], ["O", 0.3465, 0.9454, 0.7346], ["O", 0.6994, 0.8792, 0.961], ["P", 0.0187, 0.5813, 0.7853], ["O", 0.7719, 0.2176, 0.8788], ["O", 0.5563, 0.9008, 0.8054], ["Al", 0.8555, 0.1192, 0.887], ["O", 0.0295, 0.4803, 0.6229], ["O", 0.1746, 0.7012, 0.8598], ["O", 0.3578, 0.1837, 0.7747], ["P", 0.4012, 0.5324, 0.8899], ["O", 0.2809, 0.3983, 0.8732], ["O", 0.5491, 0.7311, 0.6694], ["O", 0.042, 0.4548, 0.7164], ["O", 0.8606, 0.6525, 0.8877], ["O", 0.3027, 0.1747, 0.6231], ["O", 0.3694, 0.9566, 0.8623], ["P", 0.0508, 0.7762, 0.6426], ["P", 0.4136, 0.993, 0.7073], ["P", 0.1686, 0.1682, 0.6343], ["P", 0.6624, 0.1457, 0.7345], ["O", 0.0443, 0.8603, 0.6667], ["P", 0.8031, 0.8767, 0.8454], ["O", 0.9769, 0.4956, 0.9654], ["O", 0.4681, 0.9073, 0.6918], ["O", 0.7038, 0.2093, 0.6626], ["Al", 0.6918, 0.573, 0.8703], ["O", 0.3373, 0.4804, 0.9208], ["O", 0.3273, 0.1052, 0.9594], ["Al", 0.6196, 0.8886, 0.697], ["O", 0.9152, 0.6936, 0.6258], ["O", 0.1699, 0.154, 0.6659], ["O", 0.702, 0.8002, 0.6266], ["Al", 0.1681, 0.014, 0.6848], ["O", 0.2062, 0.9848, 0.8292], ["O", 0.8147, 0.2709, 0.7314], ["O", 0.4728, 0.4945, 0.963], ["O", 0.219, 0.1967, 0.9085], ["Al", 0.5042, 0.1807, 0.7855], ["P", 0.7774, 0.8357, 0.7446], ["P", 0.0465, 0.101, 0.7329], ["O", 0.1634, 0.1503, 0.8564], ["O", 0.333, 0.0303, 0.6855], ["P", 0.6947, 0.9373, 0.7944], ["O", 0.6154, 0.3469, 0.8003], ["O", 0.6536, 0.5816, 0.6537], ["O", 0.5303, 0.5168, 0.8874], ["O", 0.1734, 0.8671, 0.623], ["O", 0.9617, 0.0098, 0.9604], ["P", 0.6305, 0.4596, 0.6747], ["O", 0.791, 0.3584, 0.8351], ["O", 0.2878, 0.8187, 0.8162], ["O", 0.5593, 0.1523, 0.7124], ["O", 0.8602, 0.5218, 0.7355], ["O", 0.2748, 0.4058, 0.6974], ["O", 0.9495, 0.2589, 0.6686], ["O", 0.7143, 0.8224, 0.7156], ["O", 0.9349, 0.4751, 0.8774], ["P", 0.3029, 0.2806, 0.7657], ["O", 0.9658, 0.918, 0.8407], ["P", 0.1754, 0.2456, 0.8843], ["O", 0.5435, 0.3091, 0.6573], ["P", 0.223, 0.6671, 0.8323], ["O", 0.0891, 0.6912, 0.9082], ["O", 0.465, 0.5911, 0.7293], ["P", 0.3258, 0.9692, 0.9496], ["O", 0.168, 0.5033, 0.6666], ["O", 0.8541, 0.4869, 0.9229], ["O", 0.4746, 0.5781, 0.6237], ["O", 0.3189, 0.3917, 0.7842], ["O", 0.7305, 0.751, 0.8636], ["Al", 0.0951, 0.363, 0.6931], ["P", 0.9255, 0.4362, 0.7356], ["O", 0.168, 0.3019, 0.6249], ["P", 0.7419, 0.4486, 0.816], ["O", 0.7197, 0.3551, 0.6213], ["P", 0.4031, 0.4567, 0.7153], ["O", 0.9059, 0.9986, 0.7463], ["O", 0.4109, 0.6664, 0.8846], ["O", 0.6692, 0.0174, 0.7279], ["O", 0.1234, 0.9212, 0.879], ["O", 0.4539, 0.078, 0.8159], ["O", 0.8326, 0.1451, 0.963], ["O", 0.0338, 0.2392, 0.8845], ["O", 0.6132, 0.157, 0.7634], ["O", 0.813, 0.0816, 0.7931], ["P", 0.3403, 0.4937, 0.9528], ["O", 0.5152, 0.4409, 0.695], ["P", 0.8459, 0.4958, 0.9553], ["P", 0.1149, 0.9923, 0.8532], ["O", 0.5164, 0.1079, 0.6251], ["O", 0.4614, 0.9779, 0.9615], ["O", 0.7639, 0.4781, 0.6834], ["O", 0.6755, 0.3867, 0.8779]]}, "structure_after_r2scan": {"lattice_angstrom": [[9.567, 5.524, 0.0], [-9.567, 5.524, 0.0], [0.0, 0.0, 47.773]], "sites_fractional": [["Ga", 0.0045, 0.4992, 0.5866], ["Ga", 0.1712, 0.8377, 0.5852], ["Ga", 0.0056, 0.0045, 0.5856], ["Ga", 0.1673, 0.3305, 0.5875], ["Ga", 0.3308, 0.6655, 0.5907], ["Ga", 0.3344, 0.1684, 0.5855], ["Ga", 0.499, 0.5086, 0.5879], ["Ga", 0.6745, 0.8297, 0.5892], ["Ga", 0.5066, 0.0119, 0.589], ["Ga", 0.6746, 0.339, 0.5841], ["Ga", 0.8459, 0.6719, 0.5882], ["Ga", 0.837, 0.1671, 0.5865], ["N", 0.1697, 0.6693, 0.5736], ["N", 0.3404, 0.0039, 0.5735], ["N", 0.1702, 0.1697, 0.5715], ["N", 0.3302, 0.5015, 0.5743], ["N", 0.5039, 0.8365, 0.5785], ["N", 0.5037, 0.3402, 0.5752], ["N", 0.6736, 0.6645, 0.574], ["N", 0.8338, 0.9977, 0.5742], ["N", 0.6715, 0.1683, 0.5728], ["N", 0.8418, 0.5056, 0.5732], ["N", 0.004, 0.8379, 0.5729], ["N", 0.0025, 0.3313, 0.5734], ["Ga", 0.1674, 0.6666, 0.5332], ["Ga", 0.3346, 0.0005, 0.5328], ["Ga", 0.1667, 0.1674, 0.532], ["Ga", 0.332, 0.5001, 0.5335], ["Ga", 0.5002, 0.8335, 0.5348], ["Ga", 0.5, 0.335, 0.5333], ["Ga", 0.6681, 0.6662, 0.5334], ["Ga", 0.833, 0.9992, 0.5333], ["Ga", 0.6672, 0.1659, 0.5325], ["Ga", 0.8356, 0.5021, 0.5327], ["Ga", 0.9999, 0.8337, 0.5326], ["Ga", 0.0007, 0.3329, 0.5329], ["N", 0.0, 0.5, 0.5195], ["N", 0.1667, 0.8333, 0.5195], ["N", 0.0, 0.0, 0.5195], ["N", 0.1667, 0.3333, 0.5195], ["N", 0.3333, 0.6667, 0.5195], ["N", 0.3333, 0.1667, 0.5195], ["N", 0.5, 0.5, 0.5195], ["N", 0.6667, 0.8333, 0.5195], ["N", 0.5, 0.0, 0.5195], ["N", 0.6667, 0.3333, 0.5195], ["N", 0.8333, 0.6667, 0.5195], ["N", 0.8333, 0.1667, 0.5195], ["Ga", 0.0, 0.5, 0.4786], ["Ga", 0.1667, 0.8333, 0.4786], ["Ga", 0.0, 0.0, 0.4786], ["Ga", 0.1667, 0.3333, 0.4786], ["Ga", 0.3333, 0.6667, 0.4786], ["Ga", 0.3333, 0.1667, 0.4786], ["Ga", 0.5, 0.5, 0.4786], ["Ga", 0.6667, 0.8333, 0.4786], ["Ga", 0.5, 0.0, 0.4786], ["Ga", 0.6667, 0.3333, 0.4786], ["Ga", 0.8333, 0.6667, 0.4786], ["Ga", 0.8333, 0.1667, 0.4786], ["N", 0.1667, 0.6667, 0.4652], ["N", 0.3333, 1.0, 0.4652], ["N", 0.1667, 0.1667, 0.4652], ["N", 0.3333, 0.5, 0.4652], ["N", 0.5, 0.8333, 0.4652], ["N", 0.5, 0.3333, 0.4652], ["N", 0.6667, 0.6667, 0.4652], ["N", 0.8333, 1.0, 0.4652], ["N", 0.6667, 0.1667, 0.4652], ["N", 0.8333, 0.5, 0.4652], ["N", 0.0, 0.8333, 0.4652], ["N", 1.0, 0.3333, 0.4652], ["Ga", 0.1667, 0.6667, 0.4242], ["Ga", 0.3333, 1.0, 0.4242], ["Ga", 0.1667, 0.1667, 0.4242], ["Ga", 0.3333, 0.5, 0.4242], ["Ga", 0.5, 0.8333, 0.4242], ["Ga", 0.5, 0.3333, 0.4242], ["Ga", 0.6667, 0.6667, 0.4242], ["Ga", 0.8333, 1.0, 0.4242], ["Ga", 0.6667, 0.1667, 0.4242], ["Ga", 0.8333, 0.5, 0.4242], ["Ga", 0.0, 0.8333, 0.4242], ["Ga", 1.0, 0.3333, 0.4242], ["N", 0.0, 0.5, 0.4108], ["N", 0.1667, 0.8333, 0.4108], ["N", 0.0, 0.0, 0.4108], ["N", 0.1667, 0.3333, 0.4108], ["N", 0.3333, 0.6667, 0.4108], ["N", 0.3333, 0.1667, 0.4108], ["N", 0.5, 0.5, 0.4108], ["N", 0.6667, 0.8333, 0.4108], ["N", 0.5, 0.0, 0.4108], ["N", 0.6667, 0.3333, 0.4108], ["N", 0.8333, 0.6667, 0.4108], ["N", 0.8333, 0.1667, 0.4108], ["Ga", 0.0, 0.5, 0.3699], ["Ga", 0.1667, 0.8333, 0.3699], ["Ga", 0.0, 0.0, 0.3699], ["Ga", 0.1667, 0.3333, 0.3699], ["Ga", 0.3333, 0.6667, 0.3699], ["Ga", 0.3333, 0.1667, 0.3699], ["Ga", 0.5, 0.5, 0.3699], ["Ga", 0.6667, 0.8333, 0.3699], ["Ga", 0.5, 0.0, 0.3699], ["Ga", 0.6667, 0.3333, 0.3699], ["Ga", 0.8333, 0.6667, 0.3699], ["Ga", 0.8333, 0.1667, 0.3699], ["N", 0.1667, 0.6667, 0.3565], ["N", 0.3333, 1.0, 0.3565], ["N", 0.1667, 0.1667, 0.3565], ["N", 0.3333, 0.5, 0.3565], ["N", 0.5, 0.8333, 0.3565], ["N", 0.5, 0.3333, 0.3565], ["N", 0.6667, 0.6667, 0.3565], ["N", 0.8333, 1.0, 0.3565], ["N", 0.6667, 0.1667, 0.3565], ["N", 0.8333, 0.5, 0.3565], ["N", 0.0, 0.8333, 0.3565], ["N", 1.0, 0.3333, 0.3565], ["H", 0.3333, 1.0, 0.3351], ["H", 0.1667, 0.1667, 0.3351], ["H", 0.3333, 0.5, 0.3351], ["H", 0.5, 0.8333, 0.3351], ["H", 0.6667, 0.6667, 0.3351], ["H", 0.6667, 0.1667, 0.3351], ["H", 0.8333, 0.5, 0.3351], ["H", 0.0, 0.8333, 0.3351], ["H", 1.0, 0.3333, 0.3351], ["Ga", 0.996, 0.4967, 0.0019], ["Ga", 0.1633, 0.8297, 0.0012], ["Ga", 0.9925, 0.9975, 0.999], ["Ga", 0.1652, 0.3304, 0.0013], ["Ga", 0.3304, 0.6597, 0.9993], ["Ga", 0.3268, 0.1548, 0.9973], ["Ga", 0.4947, 0.4951, 0.0012], ["Ga", 0.6649, 0.8335, 0.0002], ["Ga", 0.49, 0.993, 0.9982], ["Ga", 0.6636, 0.3304, 0.0018], ["Ga", 0.8303, 0.6631, 0.0018], ["Ga", 0.8289, 0.1623, 0.0014], ["N", 0.1653, 0.6624, 0.0131], ["N", 0.3297, 0.9961, 0.0145], ["N", 0.1637, 0.1609, 0.012], ["N", 0.3305, 0.4971, 0.0153], ["N", 0.4952, 0.8293, 0.0122], ["N", 0.4926, 0.3254, 0.0123], ["N", 0.6628, 0.6643, 0.0128], ["N", 0.8301, 0.9973, 0.0151], ["N", 0.6593, 0.1601, 0.0126], ["N", 0.8299, 0.497, 0.0158], ["N", 0.9963, 0.8325, 0.0129], ["N", 0.997, 0.3298, 0.0134], ["Ga", 0.1673, 0.6665, 0.0542], ["Ga", 0.3337, 0.0004, 0.0544], ["Ga", 0.1667, 0.1654, 0.0535], ["Ga", 0.333, 0.5002, 0.055], ["Ga", 0.4992, 0.8332, 0.0536], ["Ga", 0.4981, 0.3315, 0.0538], ["Ga", 0.6661, 0.6668, 0.0542], ["Ga", 0.8334, 0.9995, 0.0549], ["Ga", 0.665, 0.165, 0.054], ["Ga", 0.833, 0.4998, 0.0555], ["Ga", 0.9998, 0.8341, 0.0541], ["Ga", 0.9998, 0.3328, 0.0545], ["N", 0.0, 0.5, 0.0678], ["N", 0.1667, 0.8333, 0.0678], ["N", 0.0, 0.0, 0.0678], ["N", 0.1667, 0.3333, 0.0678], ["N", 0.3333, 0.6667, 0.0678], ["N", 0.3333, 0.1667, 0.0678], ["N", 0.5, 0.5, 0.0678], ["N", 0.6667, 0.8333, 0.0678], ["N", 0.5, 0.0, 0.0678], ["N", 0.6667, 0.3333, 0.0678], ["N", 0.8333, 0.6667, 0.0678], ["N", 0.8333, 0.1667, 0.0678], ["Ga", 0.0, 0.5, 0.1087], ["Ga", 0.1667, 0.8333, 0.1087], ["Ga", 0.0, 0.0, 0.1087], ["Ga", 0.1667, 0.3333, 0.1087], ["Ga", 0.3333, 0.6667, 0.1087], ["Ga", 0.3333, 0.1667, 0.1087], ["Ga", 0.5, 0.5, 0.1087], ["Ga", 0.6667, 0.8333, 0.1087], ["Ga", 0.5, 0.0, 0.1087], ["Ga", 0.6667, 0.3333, 0.1087], ["Ga", 0.8333, 0.6667, 0.1087], ["Ga", 0.8333, 0.1667, 0.1087], ["N", 0.1667, 0.6667, 0.1221], ["N", 0.3333, 1.0, 0.1221], ["N", 0.1667, 0.1667, 0.1221], ["N", 0.3333, 0.5, 0.1221], ["N", 0.5, 0.8333, 0.1221], ["N", 0.5, 0.3333, 0.1221], ["N", 0.6667, 0.6667, 0.1221], ["N", 0.8333, 1.0, 0.1221], ["N", 0.6667, 0.1667, 0.1221], ["N", 0.8333, 0.5, 0.1221], ["N", 0.0, 0.8333, 0.1221], ["N", 1.0, 0.3333, 0.1221], ["Ga", 0.1667, 0.6667, 0.1631], ["Ga", 0.3333, 1.0, 0.1631], ["Ga", 0.1667, 0.1667, 0.1631], ["Ga", 0.3333, 0.5, 0.1631], ["Ga", 0.5, 0.8333, 0.1631], ["Ga", 0.5, 0.3333, 0.1631], ["Ga", 0.6667, 0.6667, 0.1631], ["Ga", 0.8333, 1.0, 0.1631], ["Ga", 0.6667, 0.1667, 0.1631], ["Ga", 0.8333, 0.5, 0.1631], ["Ga", 0.0, 0.8333, 0.1631], ["Ga", 1.0, 0.3333, 0.1631], ["N", 0.0, 0.5, 0.1765], ["N", 0.1667, 0.8333, 0.1765], ["N", 0.0, 0.0, 0.1765], ["N", 0.1667, 0.3333, 0.1765], ["N", 0.3333, 0.6667, 0.1765], ["N", 0.3333, 0.1667, 0.1765], ["N", 0.5, 0.5, 0.1765], ["N", 0.6667, 0.8333, 0.1765], ["N", 0.5, 0.0, 0.1765], ["N", 0.6667, 0.3333, 0.1765], ["N", 0.8333, 0.6667, 0.1765], ["N", 0.8333, 0.1667, 0.1765], ["Ga", 0.0, 0.5, 0.2175], ["Ga", 0.1667, 0.8333, 0.2175], ["Ga", 0.0, 0.0, 0.2175], ["Ga", 0.1667, 0.3333, 0.2175], ["Ga", 0.3333, 0.6667, 0.2175], ["Ga", 0.3333, 0.1667, 0.2175], ["Ga", 0.5, 0.5, 0.2175], ["Ga", 0.6667, 0.8333, 0.2175], ["Ga", 0.5, 0.0, 0.2175], ["Ga", 0.6667, 0.3333, 0.2175], ["Ga", 0.8333, 0.6667, 0.2175], ["Ga", 0.8333, 0.1667, 0.2175], ["N", 0.1667, 0.6667, 0.2309], ["N", 0.3333, 1.0, 0.2309], ["N", 0.1667, 0.1667, 0.2309], ["N", 0.3333, 0.5, 0.2309], ["N", 0.5, 0.8333, 0.2309], ["N", 0.5, 0.3333, 0.2309], ["N", 0.6667, 0.6667, 0.2309], ["N", 0.8333, 1.0, 0.2309], ["N", 0.6667, 0.1667, 0.2309], ["N", 0.8333, 0.5, 0.2309], ["N", 0.0, 0.8333, 0.2309], ["N", 1.0, 0.3333, 0.2309], ["H", 0.3333, 1.0, 0.2522], ["H", 0.1667, 0.1667, 0.2522], ["H", 0.3333, 0.5, 0.2522], ["H", 0.5, 0.8333, 0.2522], ["H", 0.6667, 0.6667, 0.2522], ["H", 0.6667, 0.1667, 0.2522], ["H", 0.8333, 0.5, 0.2522], ["H", 0.0, 0.8333, 0.2522], ["H", 1.0, 0.3333, 0.2522], ["P", 0.5968, 0.6697, 0.6435], ["O", 0.7714, 0.7385, 0.763], ["P", 0.6247, 0.2267, 0.6413], ["O", 0.3306, 0.618, 0.961], ["O", 0.8097, 0.011, 0.9198], ["O", 0.0388, 0.0333, 0.6233], ["O", 0.8433, 0.1546, 0.6245], ["O", 0.1642, 0.1316, 0.76], ["O", 0.0597, 0.2022, 0.7199], ["P", 0.7531, 0.3244, 0.87], ["O", 0.2797, 0.6615, 0.6281], ["O", 0.683, 0.8563, 0.8167], ["O", 0.8532, 0.5376, 0.8055], ["Al", 0.1912, 0.8372, 0.8856], ["O", 0.0846, 0.989, 0.7163], ["O", 0.2873, 0.9363, 0.9177], ["P", 0.3103, 0.9708, 0.8315], ["O", 0.0881, 0.6615, 0.6575], ["P", 0.8197, 0.0051, 0.9512], ["O", 0.1769, 0.8373, 0.9632], ["O", 0.3184, 0.6338, 0.8313], ["P", 0.1449, 0.5659, 0.6446], ["O", 0.3715, 0.2904, 0.7315], ["O", 0.0474, 0.7349, 0.7775], ["O", 0.8299, 0.6305, 0.9636], ["O", 0.7579, 0.9955, 0.6649], ["O", 0.6399, 0.4654, 0.8314], ["O", 0.1952, 0.355, 0.9633], ["O", 0.9585, 0.4681, 0.7667], ["P", 0.9124, 0.5771, 0.8961], ["O", 0.6961, 0.3645, 0.9637], ["O", 0.7705, 0.9638, 0.8639], ["O", 0.677, 0.9079, 0.7668], ["O", 0.0887, 0.5787, 0.8109], ["P", 0.8288, 0.1465, 0.6563], ["O", 0.3579, 0.9079, 0.7329], ["O", 0.689, 0.8715, 0.9622], ["P", 0.9956, 0.594, 0.7872], ["O", 0.74, 0.1916, 0.8817], ["O", 0.5756, 0.0006, 0.8018], ["Al", 0.8271, 0.0971, 0.8881], ["O", 0.0312, 0.4707, 0.6235], ["O", 0.1532, 0.7008, 0.858], ["O", 0.3924, 0.1346, 0.7652], ["P", 0.3736, 0.5115, 0.8889], ["O", 0.2464, 0.3808, 0.8729], ["O", 0.5677, 0.7242, 0.6695], ["O", 0.0349, 0.4263, 0.7202], ["O", 0.8266, 0.6271, 0.8811], ["O", 0.3059, 0.1649, 0.6231], ["O", 0.3279, 0.9653, 0.8627], ["P", 0.0479, 0.7634, 0.6424], ["P", 0.4165, 0.9738, 0.706], ["P", 0.1735, 0.1601, 0.635], ["P", 0.6774, 0.1673, 0.7276], ["O", 0.0347, 0.8476, 0.6656], ["P", 0.7579, 0.8544, 0.8433], ["O", 0.9618, 0.4958, 0.9637], ["O", 0.4892, 0.9091, 0.6889], ["O", 0.7177, 0.2013, 0.6622], ["Al", 0.6516, 0.5361, 0.8654], ["O", 0.3244, 0.4583, 0.9208], ["O", 0.3107, 0.1004, 0.9595], ["Al", 0.6456, 0.9049, 0.6939], ["O", 0.9155, 0.6787, 0.6249], ["O", 0.1754, 0.1416, 0.6664], ["O", 0.7122, 0.7876, 0.6253], ["Al", 0.1617, 0.9934, 0.6849], ["O", 0.165, 0.9741, 0.8265], ["O", 0.7803, 0.3297, 0.7275], ["O", 0.4621, 0.4857, 0.9631], ["O", 0.187, 0.1727, 0.9059], ["Al", 0.5244, 0.1215, 0.785], ["P", 0.7643, 0.8516, 0.7493], ["P", 0.0572, 0.0832, 0.7352], ["O", 0.1149, 0.1331, 0.8542], ["O", 0.3199, 0.9963, 0.6857], ["P", 0.7033, 0.987, 0.7958], ["O", 0.643, 0.3067, 0.7928], ["O", 0.6432, 0.5555, 0.6498], ["O", 0.4985, 0.4919, 0.8842], ["O", 0.1722, 0.8555, 0.6233], ["O", 0.9513, 0.0006, 0.9611], ["P", 0.6303, 0.4452, 0.6732], ["O", 0.7656, 0.3266, 0.8374], ["O", 0.2799, 0.8342, 0.8161], ["O", 0.5446, 0.1411, 0.7101], ["O", 0.935, 0.5941, 0.7244], ["O", 0.2845, 0.4057, 0.6989], ["O", 0.9599, 0.2418, 0.6715], ["O", 0.7104, 0.8367, 0.7194], ["O", 0.907, 0.4505, 0.8792], ["P", 0.3335, 0.2324, 0.7633], ["O", 0.9198, 0.9032, 0.8354], ["P", 0.1405, 0.226, 0.883], ["O", 0.5454, 0.289, 0.6577], ["P", 0.2167, 0.6796, 0.831], ["O", 0.0538, 0.6853, 0.9057], ["O", 0.4769, 0.5593, 0.7341], ["P", 0.3046, 0.963, 0.9489], ["O", 0.1629, 0.4926, 0.6685], ["O", 0.8232, 0.4909, 0.9224], ["O", 0.4758, 0.5817, 0.6225], ["O", 0.3635, 0.3358, 0.7849], ["O", 0.6888, 0.7098, 0.8543], ["Al", 0.1022, 0.3518, 0.6963], ["P", 0.9339, 0.467, 0.7321], ["O", 0.1758, 0.2957, 0.6257], ["P", 0.7165, 0.4081, 0.8153], ["O", 0.7202, 0.3426, 0.6212], ["P", 0.4086, 0.4355, 0.7169], ["O", 0.9156, 0.9955, 0.7501], ["O", 0.3828, 0.6463, 0.8859], ["O", 0.7353, 0.0843, 0.7141], ["O", 0.0701, 0.9015, 0.8754], ["O", 0.4226, 0.0963, 0.8177], ["O", 0.8239, 0.1377, 0.9632], ["O", 0.0017, 0.2245, 0.8851], ["O", 0.634, 0.128, 0.7572], ["O", 0.8426, 0.1054, 0.8012], ["P", 0.329, 0.4824, 0.9522], ["O", 0.5187, 0.4331, 0.6934], ["P", 0.8294, 0.497, 0.9547], ["P", 0.0668, 0.9758, 0.8495], ["O", 0.5241, 0.092, 0.626], ["O", 0.4416, 0.9702, 0.9603], ["O", 0.768, 0.4728, 0.681], ["O", 0.6462, 0.3608, 0.879]]}, "definitions": "The barrier for holes is the channel's valence edge less the insulator's, and that for electrons is the insulator's conduction edge less the channel's. By our own rule, the glass's valence edge passes over one filled level for every 20 anions, which in oxides usually puts it 0.2 to 0.7 eV under the highest, and with nitrogen can put it further. Its conduction edge passes over up to as many empty levels that are spread over fewer than ten atoms.", "run_times": ["r²SCAN and HSE06 on the channel's crystal (4 atoms): 11 s on 16 vCPUs (Intel Xeon).", "melt, quench and vibrations of the glass with PET-MAD, 6 runs (112 atoms): 1,599 to 1,708 s each on 4 vCPUs (AMD EPYC).", "r²SCAN relaxation of the glass in the DFT code, 6 runs (112 atoms): 231 to 1,158 s each on 16 vCPUs (AMD EPYC, Intel Xeon).", "levels of the glass in the DFT code, once with HSE06 and twice with dielectric-dependent PBE0, 6 runs (112 atoms): 265 to 820 s each on 16 vCPUs (AMD EPYC, Intel Xeon).", "melt and quench of the insulator on the channel with PET-MAD, 10 runs (296 atoms): 1,253 to 2,231 s each on 16 vCPUs (AMD EPYC).", "r²SCAN relaxation of the stack in the DFT code, 10 runs (386 atoms): 482 to 1,193 s each on 16 vCPUs (AMD EPYC, Intel Xeon)."]}